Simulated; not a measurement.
{"formula": "LaCuMgTe3", "space_group": "P2_1/m", "property": "relaxed structure and formation energy", "method": {"name": "r²SCAN+rVV10", "program": "dft", "known_error": "On compounds with a large volume per atom in our tests, it missed measured formation enthalpies by 0.06 eV per atom and volumes by 1.7% on average. Its competing phases and elements may have used any of our builds. Put on one zero, their energies agreed within 0.13 meV per atom in nine of ten, but about one magnetic run in fifty ended in another state."}, "notes": ["A learned potential took the relaxation's first steps, and DFT finished it. No distortion of lower symmetry was looked for, except any that an order of spins or orbitals brings, so the crystal may be unstable against one.", "The values with spin–orbit coupling rest on a further run, with no atom moved. All the others leave it out.", "The hull is built from a list of measured and predicted phases of these elements, in the same method. Most of those were relaxed by a learned potential and then loosely by DFT, which in a few left the potential's cell as it was.", "In our tests the cohesive energies of 22 transition metals missed by 0.4 eV per atom on average, and a compound carries its elements' errors in proportion.", "A label such as Te1 counts that element's sites, in the structure's order.", "Our list of phases has no other structure of this formula, so none was compared.", "r²SCAN+rVV10 puts Cu's and Ag's filled d levels too high, so such a compound's gap is typically 0.6 to 1.1 eV too narrow, and can close.", "With spin–orbit coupling a gap in r²SCAN+rVV10 is usually too narrow, so it needn't be nearer the real one than the gap without."], "caution": "Some of these results are doubtful; see the notes after them.", "values": {"formation_energy_eV_per_atom": -1.134, "energy_above_hull_meV_per_atom": 29, "cohesive_energy_eV_per_atom": 4.08, "band_gap_eV": 0.63, "gap_is_direct": false, "least_direct_gap_eV": 0.71, "density_g_per_cm3": 6.04, "volume_Å3_per_atom": 27.91, "magnetic_order": "none", "formation_energy_with_spin_orbit_eV_per_atom": -1.127, "band_gap_with_spin_orbit_eV": 0.53, "least_direct_gap_with_spin_orbit_eV": 0.68, "dimensions_of_bonding": 3, "is_polar": false, "nearest_neighbours_Å": {"Cu–Te": 2.61, "Mg–Te": 2.87, "La–Te": 3.23}, "neighbours": {"La": "7 Te at 3.23 to 3.53 Å and 1 Cu at 3.33 Å", "Cu": "4 Te (1 at 2.61, 1 at 2.68 and 2 at 2.69 Å), 2 Cu at 2.62 Å and 1 La at 3.33 Å [CuTe₄, with angles of 102, 104 and 121°]", "Mg": "6 Te at 2.87 to 2.99 Å [MgTe₆ octahedron]", "Te1": "1 Cu at 2.68 Å, 2 Mg at 2.99 Å and 3 La (2 at 3.23 and 1 at 3.53 Å)", "Te2": "3 Mg (1 at 2.87 and 2 at 2.94 Å) and 2 La at 3.24 Å", "Te3": "3 Cu (1 at 2.61 and 2 at 2.69 Å), 1 Mg at 2.95 Å and 2 La at 3.30 Å"}, "shortest_distances_of_other_pairs_Å": {"Cu–Mg": 3.79}, "lowest_mixture_of_other_formulas": [{"formula": "LaTe2", "space_group": "P4bm", "share_of_atoms": 0.5, "formation_energy_eV_per_atom": -1.642, "structure_is_from": "the Materials Project"}, {"formula": "MgTe", "space_group": "P6_3mc", "share_of_atoms": 0.333, "formation_energy_eV_per_atom": -1.029, "structure_is_from": "the Materials Project"}, {"formula": "Cu", "share_of_atoms": 0.167}], "energy_above_that_mixture_meV_per_atom": 29}, "structure": {"cell": {"a": 8.638, "b": 4.252, "c": 9.331, "beta": 102.18}, "sites": [["La", "2e", 0.1776, 0.25, 0.2485], ["Cu", "2e", 0.0659, 0.25, 0.569], ["Mg", "2e", 0.6574, 0.25, 0.1527], ["Te", "2e", 0.1039, 0.25, 0.8621], ["Te", "2e", 0.5749, 0.25, 0.8388], ["Te", "2e", 0.7589, 0.25, 0.4748]], "relaxed_in": "r²SCAN+rVV10", "before_relaxation": {"source": "a calculated one from the Alexandria database", "space_group": "P2_1/m", "cell": {"a": 8.706, "b": 4.277, "c": 9.401, "beta": 101.66}, "sites": [["La", "2e", 0.1738, 0.25, 0.2497], ["Cu", "2e", 0.0657, 0.25, 0.5708], ["Mg", "2e", 0.6558, 0.25, 0.1526], ["Te", "2e", 0.1039, 0.25, 0.863], ["Te", "2e", 0.5787, 0.25, 0.8398], ["Te", "2e", 0.7586, 0.25, 0.4754]]}}, "notes_on_the_results": {"notes": ["With a gap as narrow as this crystal's, r²SCAN+rVV10 can put the wrong valley lowest, as it does in Ge.", "Through its 7 Te, La shares faces with 2 La, edges with 2 La, 3 Cu and 4 Mg, and corners with 3 Cu and 6 Mg. Through its 4 Te, Cu shares edges with 3 La, 2 Cu and 2 Mg, and corners with 3 La, 2 Cu (Cu–Te–Cu 104°) and 1 Mg. Through its 6 Te, Mg shares edges with 4 La, 2 Cu and 4 Mg, and corners with 6 La and 1 Cu.", "The formation energy is relative to double hcp La, fcc Cu, hcp Mg and trigonal Te.", "No moments survive from a start with parallel spins.", "The band gap is indirect, from Γ to the zone-boundary point k = (0, 0, 0.5). The least direct gap lies at the zone-boundary point k = (0, 0, 0.5). Here k is in the reciprocal axes of the conventional cell."]}, "run_times": {"relaxation_and_ground_state": ["The learned potential PET-MAD, first guess at the structure, which DFT may not use (12 atoms): 13 s on 4 vCPUs (AMD EPYC).", "r²SCAN+rVV10 single point, 2 runs (12 atoms): 16 s (36 k-points) and 22 s (30 k-points, spin-polarised) on 4 vCPUs (AMD EPYC).", "r²SCAN+rVV10 single point, 2 runs (12 atoms): 10 s (120 k-points) and 11 s (144 k-points) on 16 vCPUs (AMD EPYC).", "r²SCAN+rVV10 relaxation (12 atoms, 60 k-points, 7 steps): 17 s on 16 vCPUs (AMD EPYC).", "r²SCAN+rVV10 single point with band energies, 2 runs (12 atoms, 72 k-points): 10 s (bands at 21 k-points) and 17 s (bands at 135 k-points) on 16 vCPUs (AMD EPYC).", "r²SCAN+rVV10+SOC single point with band energies, 2 runs (12 atoms, 36 k-points): 20 s (bands at 14 k-points) and 20 s (with a search for the band edges over many further k-points) on 16 vCPUs (AMD EPYC).", "Together these used 31 vCPU-minutes."]}}